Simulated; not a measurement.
{"subject": "Diffusion of Sb in place of Si, with one Si vacancy, at charge 0, along the Σ3 (112)[1-10] symmetric tilt boundary of Si (diamond)", "series": ["Vacancies, alone or with a guest, diffusing along the Σ3 (112)[1-10] symmetric tilt boundary of Si (diamond), in which the moving element or its charge changes", "Diffusion of Sb in place of Si, with one Si vacancy, at charge 0, along grain boundaries of Si (diamond), in which the boundary changes"], "method": "Plane-wave PAW r²SCAN, at a cutoff of 300 eV, with no spin–orbit coupling, zero-point energy, tunnelling or entropy. The periodic cell has 224 sites and one defect, 10.2 Å from its images. Its size is fixed, as are the atoms at its second boundary, 15.9 Å away. The perfect crystal's cell has 216 sites, and meshes that are about as dense. A learned potential proposed the defect's forms and the hops between them, some of several atoms at once, within about 4.5 Å of the boundary. An optimiser of ours then relaxed on r²SCAN's forces the forms that might be lowest, and the forms and saddles of the lowest routes, aiming at 0.03 eV/Å, on 3 k-points and with a Gaussian smearing of 0.01 eV. It passed by those of the host's hops that the potential, corrected by the case's DFT results, put about 0.3 eV or more under their route's top. For some lesser hop it found only a path that stays under the route's top, and no saddle. Hops in which atoms pass from site to site in a ring round the cell were left out. Each relaxed hop was traced from end to end, in steps that move no atom by more than about 0.7 Å, so a short one may have no points but its ends and its top. No frequencies were calculated. Each energy is a single point on 3 k-points, with a search for lower electronic states, extrapolated from a smearing of 0.01 eV. In the hybrids that search is the program's lighter one. The other methods are such single points on r²SCAN's deciding structures, on 3 k-points, scaled to their own volume of Si: HSE06 (300 eV, lengths × 0.999), DD-PBE0 (300 eV, lengths × 1.0024) and PBEsol (300 eV, lengths × 0.9978). Lengths, charges and moments are r²SCAN's. DD-PBE0 is a dielectric-dependent hybrid, whose share of exact exchange, 0.085, is one over r²SCAN's electronic permittivity of the host. Levels are means over the k-points, counted from the perfect crystal's valence edge. One with little share near the defect is the host's. A route is a chain of hops that carries Sb on without end, at least partly along the named direction, and its migration barrier is its highest point over that defect's lowest form. A guest and its vacancy or extra atom travel together, within about half the cell's width, so routes on which they part are left out. Each migration barrier counts from the lowest state in its own cell, so where the boundary binds the mover it can have a higher one than the crystal and still carry more.", "known_errors": "In random cases with a gap, a second search, twice as hard and on another potential, changed the easiest direction's value by 0.14 eV on average (10% of the mean value), and by over 0.1 eV in 2 of 12, and the other direction's by 0.05 eV on average (3% of the mean value), and by over 0.1 eV in 1 of 10. In tests, mostly of metals' grain boundaries, a new search in a cell of about twice the area changed the easiest direction's value by 0.15 eV on average (8% of the mean value), and by over 0.1 eV in 7 of 12, and the other direction's by 0.13 eV on average (6% of the mean value), and by over 0.1 eV in 3 of 11. One ordered boundary or interface at 0 K isn't a real one, which is more disordered and has many routes.", "lab_check": "Too few measurements could be compared to pass or fail our migration barriers in semiconductors. The mean error of r²SCAN was 1.39 eV for 5 activation energies of guests in polycrystalline Si, two of them of one guest (51% of their size, with 4 of ours too low). A dopant's measured one includes the cost of forming the defect that carries it, which a migration barrier doesn't. Counted instead from the dopant on its site, as we did only afterwards, As's two values are 30 and 33% too low.", "clean_boundary": {"method": "r²SCAN", "crystal": "diamond", "sigma": 3, "disorientation_deg": 60.0, "energy_J_m2": 0.426, "excess_volume_A": 0.39, "work_of_separation_J_m2": 2.94, "roomiest_hole_radius_A": 3.09, "roomiest_hole_radius_in_the_bulk_A": 2.36, "repeat_in_coincidence_cells": 2, "found_by": "A search of 14,208 trials on interatomic potentials, ranked by the learned PET-MAD, varied the grains' slide, the boundary's number of atoms and its repeat, at the crystal's composition. r²SCAN relaxed the lowest candidates, and this is the lowest of those that ended soundly, or the simplest that ties with it.", "potential's_drop_across_each_grain_of_this_cell_V": 0.13}, "gap_of_the_perfect_crystal_eV": {"r²SCAN": 0.77, "HSE06": 1.13, "DD-PBE0": 0.99, "PBEsol": 0.47}, "in_the_perfect_crystal": [{"defect": "Sb in place of Si, with one Si vacancy", "searched": {"PET-MAD": {"starts": 17, "forms": 6, "paths": 23}, "r²SCAN": {"forms": 4, "paths": 3, "further_tops_looked_at": 12}}, "forms": [{"form": "A", "Sb": {"neighbours_A": {"Si": [2.58, 2.58, 2.6]}, "next_atom_beyond_those_A": 3.44, "Voronoi_volume_A3": 25.8, "from_the_nearest_Si_site_A": 0.34, "Bader_charge_e": -0.14, "moment_muB": 0.04}, "emptiest_Si_site_before_it_was_emptied": {"neighbours_A": {"Si": [2.36, 2.36, 2.36, 2.36]}, "next_atom_beyond_those_A": 3.85, "Voronoi_volume_A3": 20.2}, "nearest_atom_to_that_site_now_A": 2.02, "Sb_to_that_A": 2.02, "levels": {"r²SCAN": {"highest_filled": {"eV": 0.05, "share_near_the_defect": 0.32}, "lowest_empty": {"eV": 0.63, "share_near_the_defect": 0.39}, "cell_moment_muB": 1.0}, "HSE06": {"highest_filled": {"eV": 0.11, "share_near_the_defect": 0.35}, "lowest_empty": {"eV": 0.97, "share_near_the_defect": 0.41}, "cell_moment_muB": 1.0}}, "over_the_lowest_form_eV": {"r²SCAN": 0.0}}, {"form": "B", "Sb": {"neighbours_A": {"Si": [2.84, 2.84, 2.84, 2.9, 2.94, 2.94]}, "next_atom_beyond_those_A": 4.02, "Voronoi_volume_A3": 24.0, "from_the_nearest_Si_site_A": 1.11, "Bader_charge_e": 0.1, "moment_muB": 0.03}, "emptiest_Si_site_before_it_was_emptied": {"neighbours_A": {"Si": [2.36, 2.36, 2.36, 2.36]}, "next_atom_beyond_those_A": 3.85, "Voronoi_volume_A3": 20.2}, "nearest_atom_to_that_site_now_A": 1.25, "Sb_to_that_A": 1.25, "levels": {"r²SCAN": {"highest_filled": {"eV": 0.13, "share_near_the_defect": 0.37}, "lowest_empty": {"eV": 0.45, "share_near_the_defect": 0.46}, "cell_moment_muB": 1.0}}, "over_the_lowest_form_eV": {"r²SCAN": 0.06}}, {"form": "C", "Sb": {"neighbours_A": {"Si": [2.56, 2.57, 2.57, 2.57]}, "next_atom_beyond_those_A": 3.84, "Voronoi_volume_A3": 24.4, "from_the_nearest_Si_site_A": 0.06, "Bader_charge_e": -0.4, "moment_muB": 0.0}, "emptiest_Si_site_before_it_was_emptied": {"neighbours_A": {"Si": [2.36, 2.36, 2.36, 2.36]}, "next_atom_beyond_those_A": 3.85, "Voronoi_volume_A3": 20.2}, "nearest_atom_to_that_site_now_A": 1.74, "Sb_to_that_A": 4.46, "levels": {"r²SCAN": {"highest_filled": {"eV": 0.17, "share_near_the_defect": 0.35}, "lowest_empty": {"eV": 0.7, "share_near_the_defect": 0.36}, "cell_moment_muB": 1.0}}, "over_the_lowest_form_eV": {"r²SCAN": 1.17}}], "main_hops": [{"hop": 1, "between_forms": ["A", "A"], "atoms_that_move_A": [["Sb", 1.68]], "Sb_at_the_top": {"neighbours_A": {"Si": [2.79, 2.79, 2.8, 2.96, 3.01, 3.02]}, "next_atom_beyond_those_A": 4.0, "Voronoi_volume_A3": 24.1, "Bader_charge_e": 0.09, "moment_muB": -0.04}, "levels": {"r²SCAN": {"highest_filled": {"eV": 0.11, "share_near_the_defect": 0.38}, "lowest_empty": {"eV": 0.49, "share_near_the_defect": 0.46}, "cell_moment_muB": -1.0}}, "top_over_its_two_ends_eV": {"r²SCAN": [0.07, 0.07]}, "top_over_the_lowest_form_eV": {"r²SCAN": 0.07}}, {"hop": 2, "between_forms": ["A", "C"], "atoms_that_move_A": [["Si", 2.04], ["Si", 1.94]], "Si_at_the_top": {"neighbours_A": {"Si": [2.62, 2.63, 2.66, 2.67, 2.71, 2.86]}, "next_atom_beyond_those_A": 3.91, "Voronoi_volume_A3": 19.8, "Bader_charge_e": 0.22, "moment_muB": 0.03}, "levels": {"r²SCAN": {"highest_filled": {"eV": 0.12, "share_near_the_defect": 0.47}, "lowest_empty": {"eV": 0.32, "share_near_the_defect": 0.46}, "cell_moment_muB": 1.0}, "HSE06": {"highest_filled": {"eV": 0.19, "share_near_the_defect": 0.49}, "lowest_empty": {"eV": 0.57, "share_near_the_defect": 0.5}, "cell_moment_muB": 1.0}}, "top_over_its_two_ends_eV": {"r²SCAN": [1.23, 0.06]}, "top_over_the_lowest_form_eV": {"r²SCAN": 1.23}}], "lowest_route_in_any_direction": {"hops_in_a_repeat": 12, "repeat_A": 3.85, "highest_hop": 2, "migration_barrier_eV": {"r²SCAN": 1.23, "HSE06": 1.25, "DD-PBE0": 1.15, "PBEsol": 0.88}}}], "at_the_boundary": [{"defect": "Sb in place of Si, with one Si vacancy", "searched": {"PET-MAD": {"starts": 422, "forms": 335, "paths": 391}, "r²SCAN": {"forms": 136, "paths": 91, "further_tops_looked_at": 50}}, "forms": [{"form": "A", "Sb": {"height_A": 2.35, "neighbours_A": {"Si": [2.56, 2.58, 2.58]}, "next_atom_beyond_those_A": 3.34, "Voronoi_volume_A3": 28.0, "from_the_nearest_Si_site_A": 0.33, "moment_muB": 0.03}, "emptiest_Si_site_before_it_was_emptied": {"height_A": 3.35, "neighbours_A": {"Si": [2.3, 2.36, 2.36, 2.37]}, "next_atom_beyond_those_A": 3.36, "Voronoi_volume_A3": 19.9}, "nearest_atom_to_that_site_now_A": 1.79, "Sb_to_that_A": 2.16, "levels": {"r²SCAN": {"highest_filled": {"eV": -0.12, "share_near_the_defect": 0.42}, "lowest_empty": {"eV": 0.7, "share_near_the_defect": 0.43}, "cell_moment_muB": 1.0}, "HSE06": {"highest_filled": {"eV": -0.05, "share_near_the_defect": 0.45}, "lowest_empty": {"eV": 1.02, "share_near_the_defect": 0.45}, "cell_moment_muB": 1.0}}, "over_the_lowest_form_eV": {"r²SCAN": 0.0}}, {"form": "B", "Sb": {"height_A": 2.36, "neighbours_A": {"Si": [2.56, 2.58, 2.58]}, "next_atom_beyond_those_A": 3.33, "Voronoi_volume_A3": 28.0, "from_the_nearest_Si_site_A": 0.33, "moment_muB": 0.03}, "emptiest_Si_site_before_it_was_emptied": {"height_A": 3.35, "neighbours_A": {"Si": [2.3, 2.36, 2.36, 2.37]}, "next_atom_beyond_those_A": 3.36, "Voronoi_volume_A3": 19.9}, "nearest_atom_to_that_site_now_A": 1.8, "Sb_to_that_A": 2.15, "levels": {"r²SCAN": {"highest_filled": {"eV": -0.13, "share_near_the_defect": 0.42}, "lowest_empty": {"eV": 0.71, "share_near_the_defect": 0.43}, "cell_moment_muB": 1.0}, "HSE06": {"highest_filled": {"eV": -0.05, "share_near_the_defect": 0.45}, "lowest_empty": {"eV": 1.04, "share_near_the_defect": 0.45}, "cell_moment_muB": 1.0}}, "over_the_lowest_form_eV": {"r²SCAN": 0.0}}, {"form": "C", "Sb": {"height_A": 2.06, "neighbours_A": {"Si": [2.59, 2.61, 2.69]}, "next_atom_beyond_those_A": 3.28, "Voronoi_volume_A3": 31.0, "from_the_nearest_Si_site_A": 0.25, "moment_muB": 0.02}, "emptiest_Si_site_before_it_was_emptied": {"height_A": 2.23, "neighbours_A": {"Si": [2.35, 2.36, 2.38, 2.38]}, "next_atom_beyond_those_A": 3.68, "Voronoi_volume_A3": 21.9}, "nearest_atom_to_that_site_now_A": 1.97, "Sb_to_that_A": 2.14, "levels": {"r²SCAN": {"highest_filled": {"eV": -0.06, "share_near_the_defect": 0.4}, "lowest_empty": {"eV": 0.78, "share_near_the_defect": 0.41}, "cell_moment_muB": 1.0}}, "over_the_lowest_form_eV": {"r²SCAN": 0.04}}, {"form": "D", "Sb": {"height_A": 2.06, "neighbours_A": {"Si": [2.59, 2.59, 2.68]}, "next_atom_beyond_those_A": 3.24, "Voronoi_volume_A3": 30.8, "from_the_nearest_Si_site_A": 0.25, "moment_muB": 0.02}, "emptiest_Si_site_before_it_was_emptied": {"height_A": 2.23, "neighbours_A": {"Si": [2.34, 2.37, 2.38, 2.38]}, "next_atom_beyond_those_A": 3.68, "Voronoi_volume_A3": 21.9}, "nearest_atom_to_that_site_now_A": 1.94, "Sb_to_that_A": 2.14, "levels": {"r²SCAN": {"highest_filled": {"eV": -0.06, "share_near_the_defect": 0.38}, "lowest_empty": {"eV": 0.77, "share_near_the_defect": 0.4}, "cell_moment_muB": 1.0}}, "over_the_lowest_form_eV": {"r²SCAN": 0.07}}, {"form": "E", "Sb": {"height_A": 2.62, "neighbours_A": {"Si": [2.55, 2.58, 2.63]}, "next_atom_beyond_those_A": 3.46, "Voronoi_volume_A3": 27.5, "from_the_nearest_Si_site_A": 0.24, "moment_muB": 0.01}, "emptiest_Si_site_before_it_was_emptied": {"height_A": 1.68, "neighbours_A": {"Si": [2.34, 2.36, 2.37, 2.38]}, "next_atom_beyond_those_A": 3.71, "Voronoi_volume_A3": 21.5}, "nearest_atom_to_that_site_now_A": 1.98, "Sb_to_that_A": 2.14, "levels": {"r²SCAN": {"highest_filled": {"eV": -0.18, "share_near_the_defect": 0.4}, "lowest_empty": {"eV": 0.74, "share_near_the_defect": 0.44}, "cell_moment_muB": 1.0}}, "over_the_lowest_form_eV": {"r²SCAN": 0.38}}, {"form": "F", "Sb": {"height_A": 1.11, "neighbours_A": {"Si": [2.63, 2.64, 2.65]}, "next_atom_beyond_those_A": 3.4, "Voronoi_volume_A3": 28.8, "from_the_nearest_Si_site_A": 0.58, "moment_muB": 0.05}, "emptiest_Si_site_before_it_was_emptied": {"height_A": 0.48, "neighbours_A": {"Si": [2.34, 2.37, 2.38, 2.38]}, "next_atom_beyond_those_A": 3.62, "Voronoi_volume_A3": 20.9}, "nearest_atom_to_that_site_now_A": 1.78, "Sb_to_that_A": 1.78, "levels": {"r²SCAN": {"highest_filled": {"eV": 0.1, "share_near_the_defect": 0.48}, "lowest_empty": {"eV": 0.77, "share_near_the_defect": 0.44}, "cell_moment_muB": 1.0}}, "over_the_lowest_form_eV": {"r²SCAN": 0.41}}, {"form": "G", "Sb": {"height_A": 1.99, "neighbours_A": {"Si": [2.56, 2.57, 2.6]}, "next_atom_beyond_those_A": 3.55, "Voronoi_volume_A3": 29.7, "from_the_nearest_Si_site_A": 0.17, "moment_muB": 0.03}, "emptiest_Si_site_before_it_was_emptied": {"height_A": 2.03, "neighbours_A": {"Si": [2.38, 2.39, 2.43, 2.46]}, "next_atom_beyond_those_A": 3.59, "Voronoi_volume_A3": 22.9}, "nearest_atom_to_that_site_now_A": 2.32, "Sb_to_that_A": 2.32, "levels": {"r²SCAN": {"highest_filled": {"eV": -0.22, "share_near_the_defect": 0.36}, "lowest_empty": {"eV": 0.64, "share_near_the_defect": 0.47}, "cell_moment_muB": 1.0}}, "over_the_lowest_form_eV": {"r²SCAN": 0.66}}, {"form": "H", "Sb": {"height_A": 2.01, "neighbours_A": {"Si": [2.57, 2.57, 2.61]}, "next_atom_beyond_those_A": 3.55, "Voronoi_volume_A3": 29.8, "from_the_nearest_Si_site_A": 0.15, "moment_muB": 0.03}, "emptiest_Si_site_before_it_was_emptied": {"height_A": 2.02, "neighbours_A": {"Si": [2.38, 2.39, 2.41, 2.46]}, "next_atom_beyond_those_A": 3.59, "Voronoi_volume_A3": 22.8}, "nearest_atom_to_that_site_now_A": 2.33, "Sb_to_that_A": 2.33, "levels": {"r²SCAN": {"highest_filled": {"eV": -0.22, "share_near_the_defect": 0.35}, "lowest_empty": {"eV": 0.64, "share_near_the_defect": 0.46}, "cell_moment_muB": 1.0}}, "over_the_lowest_form_eV": {"r²SCAN": 0.67}}, {"form": "I", "Sb": {"height_A": 0.21, "neighbours_A": {"Si": [2.59, 2.61, 2.62, 2.89]}, "next_atom_beyond_those_A": 3.53, "Voronoi_volume_A3": 26.6, "from_the_nearest_Si_site_A": 0.26, "moment_muB": -0.0}, "emptiest_Si_site_before_it_was_emptied": {"height_A": 2.78, "neighbours_A": {"Si": [2.35, 2.36, 2.37, 2.38]}, "next_atom_beyond_those_A": 3.62, "Voronoi_volume_A3": 19.9}, "nearest_atom_to_that_site_now_A": 1.26, "Sb_to_that_A": 3.51, "host_atoms_well_off_their_sites": 1, "levels": {"r²SCAN": {"highest_filled": {"eV": -0.13, "share_near_the_defect": 0.37}, "lowest_empty": {"eV": 0.55, "share_near_the_defect": 0.45}, "cell_moment_muB": -1.0}}, "over_the_lowest_form_eV": {"r²SCAN": 0.97}}, {"form": "J", "Sb": {"height_A": 2.69, "neighbours_A": {"Si": [2.55, 2.58, 2.59, 2.6]}, "next_atom_beyond_those_A": 3.68, "Voronoi_volume_A3": 25.0, "from_the_nearest_Si_site_A": 0.14, "moment_muB": 0.02}, "emptiest_Si_site_before_it_was_emptied": {"height_A": 0.88, "neighbours_A": {"Si": [2.32, 2.34, 2.37, 2.37]}, "next_atom_beyond_those_A": 3.36, "Voronoi_volume_A3": 20.1}, "nearest_atom_to_that_site_now_A": 1.45, "Sb_to_that_A": 3.9, "host_atoms_well_off_their_sites": 1, "levels": {"r²SCAN": {"highest_filled": {"eV": 0.03, "share_near_the_defect": 0.43}, "lowest_empty": {"eV": 0.59, "share_near_the_defect": 0.48}, "cell_moment_muB": 1.0}}, "over_the_lowest_form_eV": {"r²SCAN": 1.43}}, {"form": "K", "Sb": {"height_A": 2.25, "neighbours_A": {"Si": [2.57, 2.57, 2.58, 2.59]}, "next_atom_beyond_those_A": 3.72, "Voronoi_volume_A3": 26.4, "from_the_nearest_Si_site_A": 0.09, "moment_muB": 0.0}, "emptiest_Si_site_before_it_was_emptied": {"height_A": 4.25, "neighbours_A": {"Si": [2.34, 2.35, 2.37, 2.38]}, "next_atom_beyond_those_A": 3.75, "Voronoi_volume_A3": 20.5}, "nearest_atom_to_that_site_now_A": 1.76, "Sb_to_that_A": 4.34, "levels": {"r²SCAN": {"highest_filled": {"eV": 0.02, "share_near_the_defect": 0.44}, "lowest_empty": {"eV": 0.44, "share_near_the_defect": 0.45}, "cell_moment_muB": 1.0}}, "over_the_lowest_form_eV": {"r²SCAN": 1.58}}], "main_hops": [{"hop": 1, "between_forms": ["I", "F"], "atoms_that_move_A": [["Sb", 1.55], ["Si", 1.27]], "Sb_at_the_top": {"height_A": 0.21, "neighbours_A": {"Si": [2.59, 2.61, 2.62, 2.89]}, "next_atom_beyond_those_A": 3.53, "Voronoi_volume_A3": 26.6, "moment_muB": -0.0}, "levels": {"r²SCAN": {"highest_filled": {"eV": -0.13, "share_near_the_defect": 0.42}, "lowest_empty": {"eV": 0.55, "share_near_the_defect": 0.51}, "cell_moment_muB": -1.0}}, "top": "Its higher end, as no barrier was found between the two.", "top_over_its_two_ends_eV": {"r²SCAN": [0.0, 0.55]}, "top_over_the_lowest_form_eV": {"r²SCAN": 0.97}}, {"hop": 2, "between_forms": ["H", "G"], "atoms_that_move_A": [["Sb", 2.18]], "Sb_at_the_top": {"height_A": 1.95, "neighbours_A": {"Si": [2.92, 2.92, 2.92, 2.94, 3.09, 3.11]}, "next_atom_beyond_those_A": 3.49, "Voronoi_volume_A3": 26.7, "moment_muB": -0.01}, "levels": {"r²SCAN": {"highest_filled": {"eV": -0.11, "share_near_the_defect": 0.49}, "lowest_empty": {"eV": 0.13, "share_near_the_defect": 0.52}, "cell_moment_muB": 1.0}}, "top_over_its_two_ends_eV": {"r²SCAN": [0.99, 1.01]}, "top_over_the_lowest_form_eV": {"r²SCAN": 1.66}}, {"hop": 3, "between_forms": ["one that isn't listed", "one that isn't listed"], "atoms_that_move_A": [["Si", 2.27], ["Si", 2.09]], "Si_at_the_top": {"height_A": 0.74, "neighbours_A": {"Si": [2.36, 2.37], "Sb": [2.56]}, "next_atom_beyond_those_A": 3.1, "Voronoi_volume_A3": 23.0, "moment_muB": 0.04}, "levels": {"r²SCAN": {"highest_filled": {"eV": 0.08, "share_near_the_defect": 0.58}, "lowest_empty": {"eV": 0.44, "share_near_the_defect": 0.53}, "cell_moment_muB": 1.0}, "HSE06": {"highest_filled": {"eV": 0.17, "share_near_the_defect": 0.59}, "lowest_empty": {"eV": 0.75, "share_near_the_defect": 0.54}, "cell_moment_muB": 1.0}}, "top_over_the_lowest_form_eV": {"r²SCAN": 1.8}}, {"hop": 4, "between_forms": ["one that isn't listed", "one that isn't listed"], "atoms_that_move_A": [["Si", 2.25], ["Si", 2.03]], "Si_at_the_top": {"height_A": 3.07, "neighbours_A": {"Si": [2.35, 2.46, 2.72], "Sb": [2.68]}, "next_atom_beyond_those_A": 3.27, "Voronoi_volume_A3": 22.4, "moment_muB": 0.12}, "levels": {"r²SCAN": {"highest_filled": {"eV": 0.03, "share_near_the_defect": 0.52}, "lowest_empty": {"eV": 0.36, "share_near_the_defect": 0.57}, "cell_moment_muB": 1.0}}, "top_over_the_lowest_form_eV": {"r²SCAN": 1.84}}, {"hop": 5, "between_forms": ["E", "J"], "atoms_that_move_A": [["Si", 2.27], ["Si", 2.01], ["Si", 0.94]], "Si_at_the_top": {"height_A": 0.73, "neighbours_A": {"Si": [2.45, 2.58, 2.6, 2.64, 2.82]}, "next_atom_beyond_those_A": 3.36, "Voronoi_volume_A3": 20.4, "moment_muB": 0.02}, "levels": {"r²SCAN": {"highest_filled": {"eV": 0.18, "share_near_the_defect": 0.57}, "lowest_empty": {"eV": 0.33, "share_near_the_defect": 0.57}, "cell_moment_muB": 1.0}, "HSE06": {"highest_filled": {"eV": 0.31, "share_near_the_defect": 0.58}, "lowest_empty": {"eV": 0.62, "share_near_the_defect": 0.59}, "cell_moment_muB": 1.0}}, "top_over_its_two_ends_eV": {"r²SCAN": [1.48, 0.43]}, "top_over_the_lowest_form_eV": {"r²SCAN": 1.85}}, {"hop": 6, "between_forms": ["one that isn't listed", "one that isn't listed"], "atoms_that_move_A": [["Si", 1.97], ["Si", 1.82]], "Si_at_the_top": {"height_A": 2.83, "neighbours_A": {"Si": [2.35, 2.4, 2.43]}, "next_atom_beyond_those_A": 2.96, "Voronoi_volume_A3": 22.7, "moment_muB": 0.25}, "levels": {"r²SCAN": {"highest_filled": {"eV": 0.03, "share_near_the_defect": 0.49}, "lowest_empty": {"eV": 0.33, "share_near_the_defect": 0.59}, "cell_moment_muB": 1.0}}, "top_over_the_lowest_form_eV": {"r²SCAN": 1.86}}, {"hop": 7, "between_forms": ["one that isn't listed", "one that isn't listed"], "atoms_that_move_A": [["Si", 1.84], ["Si", 1.5]], "Si_at_the_top": {"height_A": 0.16, "neighbours_A": {"Si": [2.54, 2.59, 2.65, 2.67, 2.85, 3.02]}, "next_atom_beyond_those_A": 3.47, "Voronoi_volume_A3": 20.4, "moment_muB": 0.02}, "levels": {"r²SCAN": {"highest_filled": {"eV": -0.11, "share_near_the_defect": 0.46}, "lowest_empty": {"eV": 0.26, "share_near_the_defect": 0.52}, "cell_moment_muB": 1.0}, "HSE06": {"highest_filled": {"eV": -0.03, "share_near_the_defect": 0.49}, "lowest_empty": {"eV": 0.55, "share_near_the_defect": 0.54}, "cell_moment_muB": 1.0}}, "top_over_the_lowest_form_eV": {"r²SCAN": 1.87}}, {"hop": 8, "between_forms": ["K", "B"], "atoms_that_move_A": [["Si", 2.16], ["Si", 1.77]], "Si_at_the_top": {"height_A": 3.8, "neighbours_A": {"Si": [2.62, 2.64, 2.7, 2.74, 2.76, 2.77]}, "next_atom_beyond_those_A": 3.93, "Voronoi_volume_A3": 20.4, "moment_muB": 0.01}, "levels": {"r²SCAN": {"highest_filled": {"eV": 0.05, "share_near_the_defect": 0.55}, "lowest_empty": {"eV": 0.58, "share_near_the_defect": 0.48}, "cell_moment_muB": 0.33}, "HSE06": {"highest_filled": {"eV": 0.01, "share_near_the_defect": 0.49}, "lowest_empty": {"eV": 0.41, "share_near_the_defect": 0.59}, "cell_moment_muB": 1.0}}, "top_over_its_two_ends_eV": {"r²SCAN": [0.3, 1.87]}, "top_over_the_lowest_form_eV": {"r²SCAN": 1.88}}], "lowest_route_along_[1-10]": {"hops_in_a_repeat": 20, "repeat_A": {"[1-10]": 7.7, "[11-1]": 0.0}, "highest_hop": 5, "migration_barrier_eV": {"r²SCAN": 1.85, "HSE06": 1.92, "DD-PBE0": 1.75, "PBEsol": 1.53}}, "lowest_route_along_[11-1]": {"hops_in_a_repeat": 47, "repeat_A": {"[1-10]": 3.85, "[11-1]": 9.43}, "highest_hop": 8, "migration_barrier_eV": {"r²SCAN": 1.88, "HSE06": 1.95, "DD-PBE0": 1.77, "PBEsol": 1.57}}}], "result": {"in the perfect crystal": {"migration_barrier_eV": {"r²SCAN": 1.23, "HSE06": 1.25, "DD-PBE0": 1.15, "PBEsol": 0.88}}, "along [1-10]": {"migration_barrier_eV": {"r²SCAN": 1.85, "HSE06": 1.92, "DD-PBE0": 1.75, "PBEsol": 1.53}}, "along [11-1]": {"migration_barrier_eV": {"r²SCAN": 1.88, "HSE06": 1.95, "DD-PBE0": 1.77, "PBEsol": 1.57}}, "segregation_energy_eV_negative_if_bound": {"r²SCAN": -0.72, "HSE06": -0.78, "DD-PBE0": -0.69, "PBEsol": -0.6}, "easiest_top_over_the_lowest_state_in_the_perfect_crystal_eV": {"r²SCAN": 1.13, "HSE06": 1.13, "DD-PBE0": 1.06, "PBEsol": 0.92}, "easiest_direction_less_the_perfect_crystal_eV": {"r²SCAN": 0.62, "HSE06": 0.67, "DD-PBE0": 0.6, "PBEsol": 0.64}, "agreement": "The methods agree on the sign. In r²SCAN, HSE06, DD-PBE0 and PBEsol the migration barrier is higher along the boundary. They span 0.07 eV, or 10% of the largest.", "with_the_segregation_energy_counted": {"about": "That difference plus the segregation energy is the change in the activation energy of the flux that this defect carries, while it's dilute and in equilibrium with the perfect crystal. A strongly bound one soon fills its sites, and then gains less. Another defect may carry more.", "easiest_direction_less_the_perfect_crystal_eV": {"r²SCAN": -0.1, "HSE06": -0.11, "DD-PBE0": -0.09, "PBEsol": 0.04}, "agreement": "In r²SCAN, HSE06 and DD-PBE0 that flux has a lower activation energy along the boundary. In PBEsol the difference is within 0.05 eV of zero. They span 0.15 eV, or 136% of the largest."}, "log10_rates": {"about": "The common logarithm of (kT/h) exp(−E/kT), per second, with that migration barrier as E. The prefactor is assumed, and entropies and correlation are left out, so it may be off by a few powers of ten. It's for a defect that is already there.", "at_400_C": {"easiest direction": {"r²SCAN": -0.7, "HSE06": -1.2, "DD-PBE0": 0.0, "PBEsol": 1.7, "spread": 2.9}, "perfect crystal": {"r²SCAN": 3.9, "HSE06": 3.8, "DD-PBE0": 4.5, "PBEsol": 6.6, "spread": 2.8}}, "at_1000_C": {"easiest direction": {"r²SCAN": 6.1, "HSE06": 5.8, "DD-PBE0": 6.5, "PBEsol": 7.4, "spread": 1.6}, "perfect crystal": {"r²SCAN": 8.6, "HSE06": 8.5, "DD-PBE0": 8.9, "PBEsol": 9.9, "spread": 1.4}}}}, "structures": {"of": "Sb in place of Si, with one Si vacancy, at the boundary, relaxed in r²SCAN", "cell_A": [[11.549, 9.4297, 0.0], [-3.8497, 9.4297, 0.0], [0.0, 0.0, 31.8957]], "boundary_at_z_A": 15.95, "symbols": "Si Si Si Si Si Si Si Si Si Si Si Si Si Si Si Si Si Si Si Si Si Si Si Si Si Si Si Si Si Si Si Si Si Si Si Si Si Si Si Si Si Si Si Si Si Si Si Si Si Si Si Si Si Si Si Si Si Si Si Si Si Si Si Si Si Si Si Si Si Si Si Si Si Si Si Si Si Si Si Si Si Si Si Si Si Si Si Si Si Si Si Si Si Si Si Si Si Si Si Si Si Si Si Si Si Si Si Si Si Si Si Si Si Si Si Si Si Si Si Si Si Si Si Si Si Si Si Si Si Si Si Si Si Si Si Si Si Si Si Si Si Si Si Si Si Si Si Si Si Si Si Si Si Si Si Si Si Si Si Si Si Si Si Si Si Si Si Si Si Si Si Si Si Si Si Si Si Si Si Si Si Si Si Si Si Si Si Si Si Si Si Si Si Si Si Si Si Si Si Si Si Si Si Si Si Si Si Si Si Si Si Si Si Si Si Si Si Si Si Si Si Si Sb", "lowest_form_A": [[4.71, 0.81, 0.08], [1.07, 0.82, 0.08], [6.74, 2.03, 0.44], [2.89, 2.27, 0.5], [4.88, 6.32, 1.68], [8.6, 6.32, 1.68], [5.51, 8.61, 1.72], [7.97, 8.61, 1.73], [6.74, 3.99, 31.01], [2.89, 4.15, 31.02], [4.86, 5.39, 31.42], [8.62, 5.39, 31.42], [8.56, 10.24, 0.08], [4.92, 10.25, 0.08], [10.59, 11.46, 0.44], [6.74, 11.7, 0.5], [8.73, 15.75, 1.68], [12.44, 15.75, 1.68], [9.36, 18.04, 1.72], [11.82, 18.04, 1.73], [10.59, 13.42, 31.01], [6.74, 13.58, 31.02], [8.71, 14.82, 31.42], [12.47, 14.82, 31.42], [6.74, 3.0, 2.68], [2.9, 3.19, 2.7], [2.89, 5.59, 2.74], [6.74, 5.38, 2.78], [1.0, 2.34, 3.8], [4.8, 2.36, 3.86], [4.89, 9.42, 3.86], [8.57, 9.41, 3.89], [10.59, 8.64, 4.89], [2.89, 6.3, 4.98], [6.73, 6.25, 4.99], [6.71, 8.62, 5.1], [8.67, 3.14, 6.03], [4.83, 3.17, 6.09], [8.67, 5.49, 6.08], [4.8, 5.54, 6.13], [6.77, 2.38, 7.2], [2.89, 2.34, 7.12], [10.61, 9.42, 7.16], [6.71, 9.43, 7.31], [8.68, 8.62, 8.28], [8.67, 6.27, 8.3], [4.78, 6.38, 8.36], [4.78, 8.76, 8.52], [6.8, 3.19, 9.42], [2.88, 3.12, 9.32], [6.71, 5.55, 9.4], [2.88, 5.49, 9.44], [4.83, 2.31, 10.34], [0.97, 2.25, 10.4], [8.67, 9.39, 10.5], [4.81, 9.63, 10.87], [6.79, 6.25, 11.64], [2.88, 6.27, 11.68], [6.82, 8.64, 11.78], [10.51, 8.61, 11.75], [4.77, 3.14, 12.48], [4.84, 5.46, 12.68], [8.68, 5.0, 12.39], [2.95, 2.36, 13.72], [3.47, 0.05, 13.91], [5.89, -0.08, 13.95], [4.8, 5.37, 15.03], [8.66, 5.09, 14.84], [6.68, 4.0, 15.48], [2.92, 3.97, 15.46], [6.85, 8.51, 16.0], [10.48, 8.52, 16.0], [4.8, 7.32, 16.36], [8.67, 7.01, 16.27], [6.66, 3.03, 17.61], [2.94, 3.04, 17.61], [6.01, 0.74, 17.65], [3.56, 0.74, 17.66], [4.8, 6.36, 18.59], [8.66, 6.15, 18.53], [8.66, 3.76, 18.65], [4.8, 3.98, 18.71], [10.53, 7.01, 19.71], [6.77, 7.01, 19.71], [6.64, -0.05, 19.79], [2.96, -0.05, 19.82], [0.94, 0.72, 20.84], [8.65, 3.08, 20.9], [4.81, 3.14, 20.92], [4.82, 0.77, 21.02], [2.88, 6.25, 21.95], [6.74, 6.25, 21.95], [2.87, 3.9, 22.02], [6.74, 3.9, 22.03], [4.8, 7.03, 23.05], [8.66, 7.05, 23.06], [0.93, -0.04, 23.11], [4.82, -0.02, 23.22], [2.86, 0.77, 24.23], [2.87, 3.12, 24.25], [6.74, 3.13, 24.26], [6.76, 0.78, 24.32], [4.8, 6.26, 25.26], [8.67, 6.26, 25.27], [4.8, 3.89, 25.38], [8.67, 3.9, 25.39], [6.73, 7.08, 26.3], [10.58, 7.12, 26.35], [2.86, -0.0, 26.44], [6.74, 0.02, 26.59], [4.78, 3.1, 27.63], [8.69, 3.11, 27.64], [4.73, 0.74, 27.69], [1.03, 0.74, 27.72], [6.73, 6.21, 28.43], [2.89, 6.4, 28.53], [6.73, 3.89, 28.66], [2.89, 4.04, 28.68], [8.58, 6.98, 29.66], [4.89, 6.98, 29.66], [7.97, 9.27, 29.86], [5.5, 9.27, 29.87], [10.58, 12.42, 2.67], [6.74, 12.61, 2.69], [6.74, 15.01, 2.73], [10.59, 14.8, 2.77], [4.84, 11.77, 3.82], [8.63, 11.77, 3.84], [8.74, 18.84, 3.86], [12.44, 18.86, 3.89], [14.45, 18.09, 4.93], [6.74, 15.72, 4.97], [10.59, 15.66, 4.97], [10.58, 18.03, 5.07], [12.52, 12.56, 6.01], [8.65, 12.55, 6.06], [12.53, 14.91, 6.08], [8.66, 14.91, 6.08], [10.6, 11.78, 7.11], [6.71, 11.78, 7.18], [14.46, 18.89, 7.2], [10.58, 18.84, 7.27], [12.54, 18.04, 8.3], [12.52, 15.69, 8.3], [8.69, 15.7, 8.28], [8.65, 18.04, 8.36], [10.61, 12.55, 9.32], [6.7, 12.61, 9.4], [10.61, 14.91, 9.42], [6.78, 14.95, 9.39], [8.67, 11.74, 10.33], [4.84, 12.16, 10.83], [12.53, 18.82, 10.51], [8.64, 18.77, 10.63], [10.62, 15.7, 11.67], [6.7, 15.67, 11.64], [10.64, 18.06, 11.72], [14.37, 18.07, 11.8], [8.71, 12.59, 12.46], [12.53, 12.41, 12.58], [8.66, 14.9, 12.68], [12.52, 14.77, 12.72], [6.96, 11.75, 13.71], [10.54, 11.81, 13.7], [7.5, 9.48, 13.92], [9.95, 9.51, 13.9], [8.64, 14.78, 15.03], [12.5, 14.65, 15.06], [10.53, 13.39, 15.45], [6.77, 13.34, 15.41], [10.65, 17.95, 16.04], [14.3, 17.93, 16.05], [8.64, 16.72, 16.39], [12.47, 16.5, 16.46], [10.51, 12.45, 17.6], [6.79, 12.44, 17.58], [9.88, 10.15, 17.64], [7.43, 10.14, 17.65], [8.65, 15.77, 18.61], [12.48, 15.6, 18.64], [12.49, 13.2, 18.67], [8.65, 13.39, 18.69], [14.4, 16.45, 19.74], [10.59, 16.45, 19.77], [10.5, 9.37, 19.79], [6.82, 9.37, 19.81], [4.8, 10.15, 20.83], [12.5, 12.51, 20.91], [8.65, 12.56, 20.92], [8.67, 10.19, 21.01], [6.71, 15.68, 21.94], [10.58, 15.68, 21.98], [6.72, 13.32, 22.02], [10.58, 13.33, 22.03], [8.63, 16.46, 23.06], [12.51, 16.48, 23.07], [4.79, 9.39, 23.1], [8.68, 9.41, 23.22], [6.71, 10.2, 24.23], [6.72, 12.55, 24.25], [10.58, 12.56, 24.27], [10.6, 10.21, 24.33], [8.64, 15.69, 25.27], [12.52, 15.7, 25.28], [8.64, 13.32, 25.38], [12.51, 13.33, 25.39], [10.58, 16.51, 26.3], [14.44, 16.55, 26.34], [6.72, 9.43, 26.44], [10.59, 9.46, 26.6], [8.62, 12.53, 27.63], [12.54, 12.54, 27.64], [8.58, 10.17, 27.7], [4.88, 10.17, 27.72], [10.58, 15.64, 28.43], [6.73, 15.83, 28.54], [10.58, 13.32, 28.66], [6.73, 13.47, 28.68], [12.43, 16.41, 29.65], [8.74, 16.42, 29.66], [11.82, 18.7, 29.86], [9.36, 18.7, 29.87], [6.9, 2.24, 13.6]], "top_of_the_easiest_route_A": [[4.71, 0.81, 0.08], [1.07, 0.82, 0.08], [6.74, 2.03, 0.44], [2.89, 2.27, 0.5], [4.88, 6.32, 1.68], [8.6, 6.32, 1.68], [5.51, 8.61, 1.72], [7.97, 8.61, 1.73], [6.74, 3.99, 31.01], [2.89, 4.15, 31.02], [4.86, 5.39, 31.42], [8.62, 5.39, 31.42], [8.56, 10.24, 0.08], [4.92, 10.25, 0.08], [10.59, 11.46, 0.44], [6.74, 11.7, 0.5], [8.73, 15.75, 1.68], [12.44, 15.75, 1.68], [9.36, 18.04, 1.72], [11.82, 18.04, 1.73], [10.59, 13.42, 31.01], [6.74, 13.58, 31.02], [8.71, 14.82, 31.42], [12.47, 14.82, 31.42], [6.74, 2.99, 2.67], [2.9, 3.18, 2.7], [2.9, 5.58, 2.75], [6.74, 5.37, 2.78], [1.0, 2.33, 3.82], [4.8, 2.33, 3.83], [4.9, 9.4, 3.87], [8.59, 9.4, 3.88], [10.6, 8.63, 4.91], [2.92, 6.27, 5.0], [6.75, 6.22, 5.0], [6.73, 8.59, 5.08], [8.68, 3.11, 6.03], [4.83, 3.1, 6.05], [8.68, 5.47, 6.1], [4.84, 5.46, 6.14], [6.77, 2.34, 7.14], [2.9, 2.32, 7.15], [10.62, 9.4, 7.17], [6.74, 9.38, 7.29], [8.71, 8.6, 8.3], [8.69, 6.25, 8.32], [4.87, 6.23, 8.39], [4.82, 8.58, 8.4], [6.79, 3.12, 9.36], [2.9, 3.12, 9.36], [6.82, 5.48, 9.56], [2.91, 5.48, 9.47], [4.85, 2.31, 10.38], [0.98, 2.26, 10.41], [8.7, 9.39, 10.5], [4.84, 9.34, 10.67], [6.93, 6.26, 11.87], [2.9, 6.29, 11.71], [6.86, 8.64, 11.77], [10.54, 8.64, 11.77], [4.85, 3.2, 12.51], [8.68, 2.96, 12.61], [4.87, 5.52, 12.74], [8.89, 5.27, 12.94], [2.98, 2.44, 13.71], [6.69, 2.45, 13.76], [3.6, 0.15, 13.9], [6.06, 0.16, 13.92], [4.78, 5.38, 15.07], [10.01, 4.8, 15.22], [6.74, 4.09, 15.46], [2.86, 4.03, 15.46], [6.95, 8.42, 15.93], [10.48, 8.61, 16.01], [4.83, 7.36, 16.35], [8.84, 6.9, 16.32], [6.41, 3.06, 17.49], [2.88, 3.1, 17.61], [5.98, 0.75, 17.66], [3.54, 0.81, 17.67], [4.78, 6.44, 18.58], [8.64, 6.42, 18.61], [4.71, 4.06, 18.73], [10.56, 7.12, 19.75], [6.71, 7.16, 19.73], [6.61, 0.02, 19.81], [2.92, 0.02, 19.82], [0.91, 0.8, 20.83], [8.62, 3.09, 21.1], [4.76, 3.2, 20.93], [4.78, 0.83, 21.02], [2.85, 6.31, 21.96], [6.72, 6.35, 21.95], [2.83, 3.96, 22.03], [6.67, 3.99, 22.06], [4.77, 7.08, 23.07], [8.64, 7.12, 23.07], [0.9, 0.02, 23.1], [4.79, 0.03, 23.22], [2.83, 0.82, 24.23], [2.84, 3.17, 24.25], [6.7, 3.19, 24.29], [6.72, 0.84, 24.33], [4.77, 6.3, 25.28], [8.65, 6.32, 25.27], [4.76, 3.93, 25.4], [8.64, 3.95, 25.39], [6.71, 7.12, 26.3], [10.57, 7.16, 26.35], [2.85, 0.03, 26.44], [6.72, 0.06, 26.6], [4.76, 3.13, 27.64], [8.68, 3.14, 27.64], [4.71, 0.76, 27.7], [1.01, 0.77, 27.72], [6.72, 6.23, 28.44], [2.87, 6.42, 28.54], [6.72, 3.91, 28.66], [2.87, 4.06, 28.68], [8.57, 6.99, 29.66], [4.88, 7.0, 29.66], [7.96, 9.29, 29.86], [5.5, 9.29, 29.87], [10.59, 12.42, 2.67], [6.75, 12.61, 2.69], [6.74, 15.01, 2.74], [10.59, 14.8, 2.77], [4.85, 11.76, 3.82], [8.64, 11.76, 3.82], [8.75, 18.84, 3.87], [12.44, 18.83, 3.89], [14.46, 18.06, 4.91], [6.75, 15.7, 4.98], [10.6, 15.65, 4.99], [10.59, 18.02, 5.08], [12.53, 12.54, 6.03], [8.67, 12.54, 6.04], [12.54, 14.9, 6.09], [8.67, 14.89, 6.1], [10.61, 11.76, 7.14], [6.74, 11.74, 7.14], [14.48, 18.83, 7.18], [10.59, 18.82, 7.28], [12.56, 18.03, 8.3], [12.56, 15.68, 8.31], [8.69, 15.67, 8.32], [8.66, 18.02, 8.39], [10.61, 12.55, 9.35], [6.74, 12.54, 9.34], [10.63, 14.92, 9.43], [6.76, 14.9, 9.43], [8.67, 11.74, 10.38], [4.84, 11.67, 10.42], [12.56, 18.83, 10.5], [8.67, 18.79, 10.66], [10.68, 15.74, 11.65], [6.74, 15.7, 11.66], [10.69, 18.1, 11.74], [14.4, 18.08, 11.78], [8.65, 12.64, 12.52], [12.52, 12.44, 12.6], [8.72, 14.97, 12.65], [12.54, 14.8, 12.73], [6.8, 11.9, 13.78], [10.51, 11.87, 13.71], [7.45, 9.59, 13.91], [9.91, 9.57, 13.91], [8.49, 14.96, 14.98], [12.41, 14.7, 15.06], [10.38, 13.49, 15.44], [6.78, 12.67, 17.2], [10.7, 18.06, 16.0], [14.34, 18.02, 16.0], [8.67, 16.88, 16.34], [12.5, 16.58, 16.42], [10.45, 12.55, 17.58], [8.56, 13.5, 18.6], [9.84, 10.25, 17.62], [7.39, 10.24, 17.5], [8.64, 15.88, 18.55], [12.48, 15.68, 18.62], [12.44, 13.28, 18.66], [14.38, 16.52, 19.74], [10.57, 16.52, 19.75], [10.46, 9.48, 19.77], [6.76, 9.53, 19.74], [4.76, 10.19, 20.86], [12.46, 12.59, 20.9], [8.59, 12.65, 20.85], [8.62, 10.29, 20.98], [6.7, 15.76, 21.96], [10.56, 15.75, 21.96], [6.72, 13.4, 22.05], [10.53, 13.39, 22.0], [8.63, 16.52, 23.07], [12.49, 16.53, 23.07], [4.76, 9.43, 23.12], [8.64, 9.48, 23.19], [6.69, 10.25, 24.23], [6.71, 12.6, 24.27], [10.55, 12.62, 24.24], [10.57, 10.27, 24.32], [8.62, 15.74, 25.28], [12.5, 15.74, 25.28], [8.63, 13.37, 25.4], [12.48, 13.37, 25.38], [10.56, 16.55, 26.31], [14.41, 16.59, 26.35], [6.7, 9.46, 26.44], [10.57, 9.49, 26.59], [8.62, 12.56, 27.64], [12.52, 12.56, 27.63], [8.57, 10.2, 27.7], [4.86, 10.2, 27.72], [10.57, 15.66, 28.44], [6.72, 15.86, 28.54], [10.57, 13.34, 28.66], [6.72, 13.5, 28.68], [12.42, 16.42, 29.66], [8.73, 16.43, 29.66], [11.81, 18.72, 29.86], [9.34, 18.72, 29.87], [8.59, 3.82, 18.67]]}, "run_times": ["search for forms and paths on the learned potential PET-MAD, 3 runs (223 atoms): 39 to 8,081 s each on 16 vCPUs (AMD EPYC 9755).", "r²SCAN relaxations of forms, paths and saddles in the DFT code, 56 runs (223 atoms): 40 to 458 s each on one H100.", "search for forms and paths on the learned potential PET-MAD, 28 runs (215 to 223 atoms): 2 to 1,034 s each on 8 vCPUs (AMD EPYC 9755).", "force constants on the learned potential PET-MAD, from which DFT's optimiser starts, 20 runs (223 atoms): 75 to 462 s each on 8 vCPUs (AMD EPYC 9755).", "r²SCAN single point, with a search for lower electronic states, in the DFT code, 25 runs (215 to 224 atoms): 214 to 2,348 s each on 8 vCPUs (AMD EPYC, AMD EPYC 9755, AMD EPYC 9845).", "HSE06 stresses of the perfect crystal, for its lattice, in the DFT code (2 atoms): 7 s on 16 vCPUs (AMD EPYC).", "HSE06 single point, with a search for lower electronic states, in the DFT code, 10 runs (215 to 224 atoms): 23 to 104 s each on one H100.", "r²SCAN electronic permittivity of the perfect crystal (2 atoms): 3 s on 16 vCPUs (AMD EPYC).", "DD-PBE0 stresses of the perfect crystal, for its lattice, in the DFT code (2 atoms): 12 s on 16 vCPUs (AMD EPYC).", "DD-PBE0 single point, with a search for lower electronic states, in the DFT code, 9 runs (215 to 224 atoms): 29 to 95 s each on one H100.", "PBEsol stresses of the perfect crystal, for its lattice, in the DFT code (2 atoms): 3 s on 16 vCPUs (AMD EPYC).", "PBEsol single point, with a search for lower electronic states, in the DFT code, 10 runs (215 to 224 atoms): 182 to 1,151 s each on 8 vCPUs (AMD EPYC, AMD EPYC 9755).", "r²SCAN band edges of the perfect crystal (2 atoms): 3 s on 16 vCPUs (AMD EPYC).", "HSE06 band edges of the perfect crystal (2 atoms): 5 s on 16 vCPUs (AMD EPYC).", "DD-PBE0 band edges of the perfect crystal (2 atoms): 5 s on 16 vCPUs (AMD EPYC).", "PBEsol band edges of the perfect crystal (2 atoms): 3 s on 16 vCPUs (AMD EPYC).", "r²SCAN relaxations of forms, paths and saddles in the DFT code, 17 runs (215 atoms): 323 to 19,548 s each on 8 vCPUs (AMD EPYC 9755).", "DD-PBE0 single point, with a search for lower electronic states, in the DFT code (216 atoms): 28 s on one H200."]}